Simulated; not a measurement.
{"formula": "Ca(AsF6)2", "space_group": "P-4m2", "property": "electronic permittivity and Born charges", "method": {"name": "HSE06 perturbation theory, with the ions held, on the structure from r²SCAN+rVV10", "program": "dft", "known_error": "In our tests of HSE06 on 19 crystals without moments, the electronic permittivity was typically 2% from the measured one, and at worst 35% too low."}, "notes": ["The indices and the reflectance, at normal incidence, hold well below the gap and above the vibrations, and the polarisability is by Clausius and Mossotti's relation. A single permittivity is a mean over directions, and the single index and the reflectance follow from the mean electronic permittivity. The principal indices are listed lowest first, and the birefringence is their spread.", "Tensors have x along a and y in the plane of a and b, and a Born tensor is that of the atom at its site's listed position, with a row for each direction of the field. An element's sites are numbered in the structure's order.", "The remaining notes are on the crystal's structure and ground state.", "The gap of a halide in r²SCAN+rVV10 is typically 25 to 35% too narrow, by our tests."], "caution": "Some of these results are doubtful; see the notes after them.", "structure": {"cell": {"a": 5.281, "c": 7.47}, "sites": [["Ca", "1a", 0, 0, 0], ["As", "2g", 0, 0.5, 0.2522], ["F", "2g", 0, 0.5, 0.0123], ["F", "2g", 0, 0.5, 0.4778], ["F", "8l", 0.2269, 0.2619, 0.2347]], "relaxed_in": "r²SCAN+rVV10", "starting_structure": "a calculated one from the Materials Project"}, "values": {"electronic_permittivity": 1.9, "refractive_index": 1.38, "principal_refractive_indices": [1.376, 1.378, 1.378], "birefringence": 0.002, "reflectance_below_the_gap": 0.025, "electronic_polarisability_Å3_per_formula_unit": 11.4, "electronic_permittivity_tensor": [[1.9, 0, 0], [0, 1.9, 0], [0, 0, 1.89]], "born_charges_e": [{"site": "Ca", "mean": 2.33, "tensor": [[2.38, 0, 0], [0, 2.38, 0], [0, 0, 2.24]]}, {"site": "As", "mean": 3.75, "tensor": [[3.49, 0, 0], [0, 4.03, 0], [0, 0, 3.72]]}, {"site": "F1", "mean": -0.89, "tensor": [[-0.56, 0, 0], [0, -1.0, 0], [0, 0, -1.11]]}, {"site": "F2", "mean": -0.73, "tensor": [[-0.51, 0, 0], [0, -0.57, 0], [0, 0, -1.1]]}, {"site": "F3", "mean": -0.82, "tensor": [[-0.8, 0.24, 0.01], [0.23, -1.01, -0.16], [-0.02, -0.13, -0.66]]}]}, "ground_state": {"method": "r²SCAN+rVV10", "program": "dft", "energy_above_hull_meV_per_atom": 42, "magnetic_order": "none"}, "notes_on_the_results": {"notes": ["The structure's stability wasn't tested in HSE06. In r²SCAN+rVV10 a vibration at Γ is imaginary, at 77i cm⁻¹.", "The remaining notes are on the crystal's structure and ground state.", "The crystal lies 42 meV per atom above another structure of this formula, one built by analogy with a form of MnAs₂F₁₂, in space group I-42d."]}, "run_times": {"this_property": ["HSE06 single point (15 atoms, 18 k-points): 11 s on 16 vCPUs (AMD EPYC).", "HSE06 DFPT permittivity and Born charges with their ground state (15 atoms, 18 k-points, further k-points of its own for the field's response): 41 s on 16 vCPUs (AMD EPYC).", "Together these used 14 vCPU-minutes."]}}